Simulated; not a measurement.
{"formula": "Rh2CuSn", "space_group": "Fm-3m", "property": "relaxed structure and ground state", "method": {"name": "MS2", "program": "VASP 6.6.1", "in_general": "The crystal is relaxed with density functional theory in VASP, a plane-wave PAW code, using MS2, a meta-GGA functional, with spin. DFT starts from a learned potential's guess (PET-MAD or PET-OMat) where that lies near the starting structure, and from the starting structure too where the guess goes far. A few collinear magnetic orders are tried wherever a moment survives, and the relaxation keeps the starting symmetry unless such an order lowers it. All this is at 0 K, for perfectly ordered crystals, without zero-point energy, spin–orbit coupling, a Hubbard U or long-range dispersion forces. VASP gives the energies, forces and stresses, and our own optimiser moves the atoms and the cell, with the stress corrected for the finite cutoff. In our tests, runs on one structure settled in states up to 0.17 eV per atom apart, and volumes were up to 8% too small."}, "values": {"volume_Å3_per_atom": 14.38, "density_g_per_cm3": 11.2, "formation_energy_eV_per_atom": -0.38, "band_gap_eV": 0.0, "magnetic_order": "none"}, "structure": {"cell": {"a": 6.128}, "sites": [["Rh", "8c", 0.25, 0.25, 0.25], ["Cu", "4a", 0, 0, 0], ["Sn", "4b", 0.5, 0.5, 0.5]], "relaxed_in": "MS2", "starting_structure": "a measured one from the Crystallography Open Database", "before_relaxation": {"space_group": "Fm-3m", "cell": {"a": 6.146}, "sites": [["Rh", "8c", 0.25, 0.25, 0.25], ["Cu", "4a", 0, 0, 0], ["Sn", "4b", 0.5, 0.5, 0.5]]}}, "measured": ["Measured at an unlisted temperature: a = 6.146 Å (Suits, Solid State Communications 18, 423, 1976; COD 1525353). The relaxed volume is 0.9% smaller."], "notes_on_the_results": {"notes": ["Relaxed Rh₂CuSn: space group Fm-3m, 4 atoms in the primitive cell, 14.38 Å³ per atom, 11.20 g/cm³", "Neighbours: Rh has 4 Cu at 2.65 Å, 4 Sn at 2.65 Å and 6 Rh at 3.06 Å. Cu has 8 Rh at 2.65 Å and 6 Sn at 3.06 Å. Sn has 8 Rh at 2.65 Å and 6 Cu at 3.06 Å.", "Formation energy: −0.380 eV per atom, from fcc Rh (space group Fm-3m), fcc Cu (space group Fm-3m) and white Sn (space group I4_1/amd; MS2 puts this form 43 meV per atom lower than grey Sn).", "Magnetism: no moments. No lower state came from starting with parallel spins.", "Band gap (MS2): none, so it is a metal. The density of states at the Fermi level, averaged over about 0.1 eV, is 0.40 per eV per atom."]}, "run_times": {"this_calculation": ["VASP, MS2 single point, 3 runs (4 atoms, light settings): from 52 s (432 k-points) to 2.6 min (432 k-points, spin-polarised) on 4 vCPUs, summing to 4.7 min.", "The learned potential PET-OMat, finite-difference Hessian to precondition DFT's relaxation, 2 runs (4 atoms): 8 to 11 s each on 4 vCPUs.", "VASP, MS2 relaxation (4 atoms, 7×7×7 k-mesh, 3 steps): 9.0 min on 4 vCPUs (AMD EPYC).", "VASP, MS2 relaxation (4 atoms, 12×12×12 k-mesh, 3 steps): 5.0 min on 16 vCPUs (AMD EPYC).", "VASP, MS2 single point with band energies (4 atoms, 9×9×9 k-mesh, bands at 72 k-points): 9.5 min on 4 vCPUs (AMD EPYC).", "Together these used 2.9 vCPU-hours."]}}